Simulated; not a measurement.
{"formula": "Mg2Ni3P", "space_group": "R-3m", "property": "Bader charges", "method": {"name": "r²SCAN, with Bader's analysis of the density", "program": "our DFT code", "known_error": "In our tests on over 100 crystals, our DFT code's and VASP's mean charges of an element differed by 0.01 e in the median, and by about 0.3 e at most, in perchlorates, where our DFT code's match a calculation with all the electrons."}, "notes": ["A Bader charge is not an oxidation state: in a salt it's usually smaller, and in an alloy it also counts how the atoms share the space.", "Our own script averages the atoms' charges, and gives any maximum of the density on a bond between two like atoms of a non-metal or metalloid to those atoms.", "Electrons between the atoms, as in an electride, count as an atom's unless the density has a maximum there."], "values": {"mean_charges_e": {"Mg": 1.6, "Ni": -0.74, "P": -0.97}, "mean_basin_volumes_Å3": {"Mg": 5.5, "Ni": 15.8, "P": 17.4}}, "structure": {"cell": {"a": 4.932, "c": 10.767}, "sites": [["Mg", "6c", 0, 0, 0.3742], ["Ni", "9d", 0.5, 0, 0.5], ["P", "3a", 0, 0, 0]], "relaxed_in": "r²SCAN", "starting_structure": "a calculated one from the Materials Project"}, "ground_state": {"method": "r²SCAN", "program": "our DFT code", "energy_above_hull_meV_per_atom": 0, "magnetic_order": "none"}, "run_times": {"this_property": ["Our DFT code, r²SCAN single point with Bader charges (6 atoms, 11×11×11 k-mesh): 10 s on 4 vCPUs (AMD EPYC)."]}}